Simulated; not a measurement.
{"formula": "HfNiAl2", "space_group": "P4/mmm", "property": "electric field gradients and quadrupole couplings", "method": {"name": "r²SCAN", "program": "our DFT code", "known_error": "In our tests on 74 crystals, 83 quadrupole couplings of various elements lay typically 10% from the measured ones, and within 25% four times in five, though small ones can be far off."}, "notes": ["The gradients are for atoms at rest. Vzz is the tensor's principal value of largest size. A coupling is the size of eQVzz/h, for the isotope's tabulated quadrupole moment Q (Stone, IAEA, INDC(NDS)-0833, 2021).", "Spin–orbit coupling is left out, which can move the gradients at and beside Hf. In our tests it moved some heavy elements' by next to nothing, and Bi's in Bi₂Se₃ by over half.", "The gradient at Ni is less sure than the known error says. In our repeats of gradients over 0.3 × 10²¹ V/m² that passed our other checks, our DFT code's and VASP's sizes differed by over a quarter at 17 of 48 sites of Ni and 12 of 44 of Ir, against 4% of all others."], "caution": "Some of these results are doubtful; see the notes after them.", "values": {"sites": {"Hf": {"Vzz_1e21_V_per_m2": 8.73, "asymmetry": 0.0, "isotope": "177Hf", "quadrupole_coupling_size_MHz": 711, "highest_NQR_line_MHz": 152}, "Ni": {"Vzz_1e21_V_per_m2": 0.81, "asymmetry": 0.0, "isotope": "61Ni", "quadrupole_coupling_size_MHz": 3.18, "highest_NQR_line_MHz": 1.59}, "Al": {"Vzz_1e21_V_per_m2": -1.23, "asymmetry": 0.0, "Vzz_axis": "along c (towards a neighbouring Al)", "isotope": "27Al", "quadrupole_coupling_size_MHz": 4.36, "highest_NQR_line_MHz": 1.31}}}, "structure": {"cell": {"a": 2.939, "c": 6.957}, "sites": [["Hf", "1a", 0, 0, 0], ["Ni", "1b", 0, 0, 0.5], ["Al", "2h", 0.5, 0.5, 0.2999]], "relaxed_in": "r²SCAN", "starting_structure": "a calculated one from the Alexandria database"}, "ground_state": {"method": "r²SCAN", "program": "our DFT code", "energy_above_hull_meV_per_atom": 100, "magnetic_order": "none"}, "notes_on_the_results": {"notes": ["By Löwdin's projections, Al's p orbital along the axis of Vzz holds 0.85 electrons, and the two across it 0.77 each on average. These counts move charge from anions to cations, so they compare only between sites with like neighbours, and to about 0.03 electron. In our tests an imbalance of under 0.2 electron followed the gradient poorly.", "At Hf and Ni, a coarser mesh of k-points may change the gradient by up to a quarter, or by 0.04 × 10²¹ V/m² where it is small.", "The remaining notes are on the crystal's structure and ground state.", "Another structure of this formula, one from Alexandria in space group Cmcm, lies 80 meV per atom below the crystal."]}, "run_times": {"this_property": ["Our DFT code, r²SCAN single point with electric field gradients (4 atoms, 16,038 k-points): 24 s on 16 vCPUs (Intel Xeon).", "Our DFT code, r²SCAN single point with electric field gradients (4 atoms, 6,272 k-points): 26 s on 4 vCPUs (Intel Xeon).", "Our DFT code, r²SCAN single point (4 atoms, 3,388 k-points): 12 s on 4 vCPUs (AMD EPYC).", "Together these used 8.9 vCPU-minutes."]}}